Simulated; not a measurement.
{"formula": "Zr2CuAg", "space_group": "Pmma", "property": "Bader charges", "method": {"name": "r²SCAN, with Bader's analysis of the density", "program": "our DFT code", "known_error": "In our tests on over 100 crystals, our DFT code's and VASP's mean charges of an element differed by 0.01 e in the median, and by about 0.3 e at most, in perchlorates, where our DFT code's match a calculation with all the electrons."}, "notes": ["A Bader charge is not an oxidation state: in a salt it's usually smaller, and in an alloy it also counts how the atoms share the space.", "Our own script averages the atoms' charges, and gives any maximum of the density on a bond between two like atoms of a non-metal or metalloid to those atoms.", "Electrons between the atoms, as in an electride, count as an atom's unless the density has a maximum there."], "caution": "Some of these results are doubtful; see the notes after them.", "structure": {"cell": {"a": 4.824, "b": 4.806, "c": 6.473}, "sites": [["Zr", "2e", 0.25, 0, 0.1541], ["Zr", "2f", 0.25, 0.5, 0.851], ["Cu", "2e", 0.25, 0, 0.609], ["Ag", "2f", 0.25, 0.5, 0.396]], "relaxed_in": "r²SCAN", "starting_structure": "a calculated one from the Open Quantum Materials Database"}, "values": {"mean_charges_e": {"Zr": null, "Cu": -0.71, "Ag": -0.84}, "mean_basin_volumes_Å3": {"Zr": 17.9, "Cu": 17.6, "Ag": 20.4}, "electrons_outside_the_atoms_per_formula_unit": null}, "ground_state": {"method": "r²SCAN", "program": "our DFT code", "energy_above_hull_meV_per_atom": 54, "magnetic_order": "none"}, "notes_on_the_results": {"notes": ["The density has maxima away from the nuclei, whose 0.24 electrons per formula unit belong to no atom.", "Some are so faint that a small change of the density could remove them. Zr has +0.89 e with them and about +0.77 without, so its charge is not settled."]}, "run_times": {"this_property": ["Our DFT code, r²SCAN single point with Bader charges (8 atoms, 576 k-points): 68 s on 4 vCPUs (Intel Xeon)."]}}